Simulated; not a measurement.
{"formula": "GaSb", "space_group": "F-43m", "property": "pair of antisites", "of": {"defect": "Ga and Sb on each other's sites", "charge": 0}, "method": {"name": "r²SCAN+rVV10 supercell, relaxed in a fixed cell", "program": "dft", "known_error": "It wasn't checked against measurement; in seven tests a larger cell changed it by up to 0.34 eV, and may change it by more where the two atoms aren't neighbours or leave their sites."}, "notes": ["Two nearby atoms of unlike elements, from among Ga and Sb, were exchanged in a supercell of 64 atoms that repeats every 12.2 Å, and all atoms were relaxed in the fixed cell.", "Only the neutral defect was calculated, though in a crystal with a gap a charged one may cost less.", "The values leave out spin–orbit coupling.", "The remaining notes are on the crystal's structure and ground state.", "Without spin–orbit coupling, a narrow gap in r²SCAN+rVV10 of a compound of Sb, Te, Hg or Tl can be too wide as well as too narrow.", "With spin–orbit coupling a gap in r²SCAN+rVV10 is usually too narrow, so it needn't be nearer the real one than the gap without."], "structure": {"cell": {"a": 6.104}, "sites": [["Ga", "4a", 0, 0, 0], ["Sb", "4c", 0.25, 0.25, 0.25]], "relaxed_in": "r²SCAN+rVV10", "starting_structure": "a calculated one from the Materials Project"}, "values": {"energy_to_exchange_two_nearby_atoms_eV": 1.4}, "ground_state": {"method": "r²SCAN+rVV10", "program": "dft", "energy_above_hull_meV_per_atom": 0, "magnetic_order": "none"}, "notes_on_the_results": {"notes": ["The pair is Ga–Sb (2.64 Å), whose exchange takes 1.40 eV.", "The mean distance to the atoms that were nearest to each site goes from 2.64 to 2.81 Å with Sb on Ga's site and from 2.64 to 2.49 Å with Ga on Sb's site.", "The crystal's gap in r²SCAN+rVV10 is 0.51 eV, and the swap leaves no level deep in it, and no free electrons or holes.", "A learned potential (PET-OMat) gave DFT its first guess, and found no other low minimum by pushing the atoms around this pair, leaving aside any in which it goes back."]}, "run_times": {"this_property": ["The learned potential PET-OMat, relaxations of a supercell with an antisite pair (64 atoms, 1 defect position): 23 s on 16 vCPUs (Intel Xeon).", "r²SCAN+rVV10 relaxation in a fixed cell, 2 runs (64 atoms, 2×2×2 k-mesh, 3 steps): 4.1 to 4.4 min each on 16 vCPUs.", "r²SCAN+rVV10 single point, 3 runs (64 atoms): from 79 s (3×3×3 k-mesh) to 1.9 min (2×2×2 k-mesh, spin-polarised) on 16 vCPUs (AMD EPYC), summing to 5.0 min.", "r²SCAN+rVV10 single point, 2 runs (2 atoms): 2 s (256 k-points) and 3 s (864 k-points) on 4 vCPUs (Intel Xeon).", "Together these used 3.7 vCPU-hours.", "Its runs, timed or not, include those on the perfect crystal."]}}